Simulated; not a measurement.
{"formula": "Ca2UPuP4", "space_group": "P2/m", "property": "magnetic ground state among collinear orders", "method": {"name": "r²SCAN", "program": "dft", "known_error": "On compounds of Ce, Yb and the actinides in our tests, it told rightly whether a magnet has a net moment or is an antiferromagnet in 29 of 41, and gave moments to 30 of 43 that have no magnetic order."}, "notes": ["The moments are spins alone, and a site's is that within a sphere whose radius is about 0.4 of its atom's shortest bond.", "A label such as P1 counts that element's sites, in the structure's order.", "The values with spin–orbit coupling rest on a further run, with no atom moved and the spins started along c. All the others leave it out. A small change in an actinide's spin doesn't show that the coupling matters little.", "The polarisation is averaged over about 0.1 eV.", "A partly filled 5f shell has several states in r²SCAN, and a calculation can end in one that is up to 0.1 eV per atom above the lowest, with another gap and another ranking of the magnetic orders. In our tests, r²SCAN's volumes for metals with moments on uranium, plutonium or americium ran from 6% too small to 15% too large.", "The moments on uranium and plutonium are the spins alone, without the orbital moment, which opposes the spin and is usually as large or larger. The real moments on uranium and plutonium, and their order, may be quite different, and in many such metals they vanish. With five 5f electrons plutonium's real moment is about 1 μB at most, and with six it is zero, so a larger spin here doesn't mean a larger real moment.", "r²SCAN can give a metal moments that are too large, or that the real one lacks, and can choose the wrong order."], "caution": "Some of these results are doubtful; see the notes after them.", "structure": {"cell": {"a": 7.051, "b": 4.09, "c": 7.08, "beta": 109.33}, "sites": [["Ca", "1a", 0, 0, 0], ["Ca", "1f", 0, 0.5, 0.5], ["U", "1e", 0.5, 0.5, 0], ["Pu", "1g", 0.5, 0, 0.5], ["P", "2m", 0.2725, 0, 0.7631], ["P", "2n", 0.2696, 0.5, 0.2481]], "relaxed_in": "r²SCAN", "starting_structure": "a calculated one from the Alexandria database"}, "values": {"magnetic_order": "ferromagnetic", "kind_of_order_is_decided_in_this_method": false, "net_moment_μB_per_formula_unit": 6.0, "magnetisation_T": 0.36, "site_moments_μB": {"U": 1.64, "Pu": 4.49, "P1": -0.11, "P2": -0.12}, "spin_polarisation_at_fermi_level_percent": 100, "whole_band_gap_of_the_insulating_spin_eV": 0.96, "with_spin_orbit": {"sizes_of_spin_moments_μB": {"U": 1.52, "Pu": 4.26}, "net_spin_moment_μB_per_formula_unit": 5.74}, "without_it_on_the_same_k_points": {"sizes_of_spin_moments_μB": {"U": 1.64, "Pu": 4.49}, "net_spin_moment_μB_per_formula_unit": 6.0}, "list_of_orders": [{"order": "parallel spins", "energy_meV_per_magnetic_atom": 0}, {"order": "spins opposed in none of the Pu–U pairs at 4.09 Å, none of the U–U pairs at 4.09 Å and all at 7.05 Å", "energy_meV_per_magnetic_atom": 9.4}, {"order": "spins opposed in 1/4 of the Pu–U pairs at 4.09 Å, half of the U–U pairs at 4.09 Å and none at 7.05 Å", "energy_meV_per_magnetic_atom": 26}, {"order": "Pu opposed to U (spins opposed in all of the Pu–U pairs at 4.09 Å, none of the U–U pairs at 4.09 Å and none at 7.05 Å)", "energy_meV_per_magnetic_atom": 38}]}, "ground_state": {"method": "r²SCAN", "program": "dft", "energy_above_hull_meV_per_atom": 0}, "notes_on_the_results": {"notes": ["By their coarse meshes of k-points, the list's energies can be several meV off.", "The magnetic order is undecided, since the lowest states are too close to rank with confidence. One of them has opposed spins and no net moment, and the values are for another.", "This is the lowest state found from 12 collinear starts. The list's distances and energies, per U or Pu atom, are from rougher runs with fewer k-points, on the structure relaxed from parallel spins. With the full k-points, and relaxed only where that promised a gain, the best other state lies 0.3 meV per U or Pu atom higher. The list leaves out further states, from +28 up.", "It is a half-metal, with its gap in the minority spin. DFT can miss strong correlation in the 5f bands of uranium and plutonium, so the real states at the Fermi level may be quite different.", "Spin–orbit coupling takes the ground state's density of states at the Fermi level from 0.26 to 0.52 per eV per atom. So large a change may come from a sharp peak, and is then unreliable."]}}